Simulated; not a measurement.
{"formula": "Rh2UO6", "space_group": "P4_2/mnm", "property": "lattice thermal conductivity", "of": {"temperature_K": 300}, "method": {"name": "the phonons' Boltzmann equation with three-phonon, four-phonon and isotope scattering, and wave-like tunnelling between branches, on forces from r²SCAN", "program": "The DFT code, phono3py 4.13 and FourPhonon 1.3, with our own scripts for the force constants", "known_error": "In our test of r²SCAN near 300 K on 44 crystals that are bonded in three dimensions, it lay typically 13% above single crystals' measured values and 50% above polycrystals', and one in ten was off by a factor of 2."}, "notes": ["The conductivity is a mean over directions, for the perfect lattice as it is at 0 K, whether or not that survives to this temperature.", "The force constants were fitted to the forces in 66 randomly displaced supercells, with Born charges found by perturbation theory with r²SCAN.", "The strongest bonds set the cubic forces' share, which says little of a loosely held atom.", "The carriers' medians are weighted by the heat that each mode carries, and that of the free path needn't be the product of the other two. These medians follow whichever modes still carry the heat, so more scattering can raise them.", "Branches are counted from the lowest at each wavevector.", "The phonons' mesh has 405 wavevectors, and a listed mode's share of the heat is that of all its equivalent wavevectors together. The modes nearest Γ also stand for the longer waves that the mesh misses, so their shares, and those of the lowest frequencies, depend on the mesh.", "Tunnelling between branches is in the conductivity, and is left out of the shares of the heat and of the medians.", "The grains' walls are taken to scatter every phonon. The values by axis within one grain include tunnelling.", "The crystal is taken as perfectly ordered, and any mixing of its elements on one kind of site, as in a solid solution, would usually lower the conductivity, and greatly if their masses differ widely.", "An element's sites are numbered in the order in which the structure lists them.", "Wavevectors q are in the reciprocal axes of the conventional cell.", "The vibrations are calculated without spin–orbit coupling, which can shift them with such heavy atoms.", "The remaining notes are on the crystal's structure and ground state.", "Where empty 5f levels set the gap, that in r²SCAN can be far narrower than a hybrid functional's, and we haven't tested it against measurement.", "With spin–orbit coupling a gap in r²SCAN is usually too narrow, so it needn't be nearer the real one than the gap without."], "structure": {"cell": {"a": 4.765, "c": 9.367}, "sites": [["Rh", "4e", 0, 0, 0.3304], ["U", "2a", 0, 0, 0], ["O", "4f", 0.3131, 0.3131, 0], ["O", "8j", 0.2985, 0.2985, 0.3322]], "relaxed_in": "r²SCAN", "starting_structure": "a calculated one from the Materials Project"}, "values": {"conductivity_W_per_m_K": 22, "conductivity_by_axis_W_per_m_K": {"a": 21, "b": 21, "c": 24}, "isotopically_pure_conductivity_W_per_m_K": 22, "conductivity_in_100_nm_grains_W_per_m_K": 12, "conductivity_by_axis_within_one_100_nm_grain_W_per_m_K": {"a": 12, "b": 12, "c": 12}, "frequency_below_which_heat_is_carried_in_100_nm_grains_cm-1": {"50%": 96, "90%": 232}, "percent_of_heat_by_the_lowest_three_branches_in_100_nm_grains": 50, "lattice_thermal_diffusivity_mm2_per_s": 8.3, "isochoric_heat_capacity_MJ_per_m3_K": 2.64, "heat_carriers": {"median_free_path_nm": 78, "median_speed_km_per_s": 2.8, "median_lifetime_ps": 24, "percent_of_heat_capacity_that_carries_half_the_heat": 1.8}, "frequency_below_which_heat_is_carried_cm-1": {"50%": 73, "90%": 191}, "percent_of_heat_by_frequency_cm-1": {"0 to 25": 6, "25 to 50": 27, "50 to 75": 20, "75 to 100": 18, "100 to 125": 10, "125 to 150": 6, "150 to 175": 3, "175 to 200": 4, "200 to 225": 3, "225 to 250": 2, "over 250": 4}, "percent_of_heat_by_branch": {"1": 27, "2": 22, "3": 17, "4": 5, "5": 7, "6": 3, "7 to 54": 18}, "modes_that_carry_the_most_heat": [{"branch": 1, "at": "q = (1/9, 0, 1/5)", "equivalent_wavevectors": 8, "frequency_cm-1": 29, "speed_km_per_s": 2.8, "lifetime_ps": 170, "percent_of_heat": 3.7}, {"branch": 3, "at": "q = (1/9, 0, 1/5)", "equivalent_wavevectors": 8, "frequency_cm-1": 63, "speed_km_per_s": 5.9, "lifetime_ps": 32, "percent_of_heat": 3.2}, {"branch": 3, "at": "q = (0, 0, 1/5)", "equivalent_wavevectors": 2, "frequency_cm-1": 48, "speed_km_per_s": 6.6, "lifetime_ps": 79, "percent_of_heat": 2.6}, {"branch": 3, "at": "q = (1/9, 0, 0)", "equivalent_wavevectors": 4, "frequency_cm-1": 43, "speed_km_per_s": 5.4, "lifetime_ps": 49, "percent_of_heat": 2.5}, {"branch": 1, "at": "q = (1/9, 0, 0)", "equivalent_wavevectors": 4, "frequency_cm-1": 21, "speed_km_per_s": 2.7, "lifetime_ps": 180, "percent_of_heat": 2.3}, {"branch": 2, "at": "q = (1/9, 1/9, 1/5)", "equivalent_wavevectors": 8, "frequency_cm-1": 44, "speed_km_per_s": 3.5, "lifetime_ps": 70, "percent_of_heat": 2.2}, {"branch": 2, "at": "q = (1/9, 0, 1/5)", "equivalent_wavevectors": 8, "frequency_cm-1": 40, "speed_km_per_s": 4.0, "lifetime_ps": 46, "percent_of_heat": 2.1}, {"branch": 2, "at": "q = (2/9, 1/9, 0)", "equivalent_wavevectors": 8, "frequency_cm-1": 48, "speed_km_per_s": 5.1, "lifetime_ps": 33, "percent_of_heat": 1.9}], "heat_capacity_weighted_anharmonic_linewidth_percent_of_frequency": 0.7, "cubic_forces_at_classical_thermal_displacements_percent_of_harmonic": 14, "four_phonon_percent_of_heat_carrying_phonons_scattering": 3, "tunnelling_percent_of_conductivity": 1}, "ground_state": {"method": "r²SCAN", "program": "dft", "energy_above_hull_meV_per_atom": 0, "magnetic_order": "none"}, "notes_on_the_results": {"notes": ["The conductivity would be 3% higher without four-phonon scattering, and 1% lower in the relaxation-time approximation.", "Our own correction for the longest sound waves, which phono3py's mesh samples poorly, gives 11% of the conductivity.", "By the fitted force constants, the lowest optical mode at Γ is 82 cm⁻¹, moving the atoms mostly perpendicular to c, with 100% of its kinetic energy on O (68% on O2 and 32% on O1); and the lowest mode of the waves that double the cell, at Z, is 48 cm⁻¹, moving the atoms mostly perpendicular to c, with 52% of its kinetic energy on U, 33% on Rh and 15% on O. A mode can be low because its atoms are heavy, so these shares needn't show which atom is held most loosely.", "A separate calculation of its harmonic spectrum, by frozen waves, found no imaginary mode at its own wavevectors."]}, "run_times": {"this_property": ["Drawing of randomly displaced supercells: 2 s on 4 vCPUs (AMD EPYC).", "r²SCAN single point, 70 runs: from 9 s (54 atoms, 12 k-points) to 71 s (90 atoms, 3×3×3 k-mesh) on 16 vCPUs (AMD EPYC), summing to 24 min.", "r²SCAN DFPT permittivity and Born charges with their ground state (18 atoms, 192 k-points, 384-point k-mesh for the field's response in a reduced basis): 2.9 min on 16 vCPUs (AMD EPYC).", "phono3py and FourPhonon, phonon Boltzmann transport with three-phonon scattering and randomly sampled four-phonon processes, after a fit of force constants to given forces (18 atoms, 405 three-phonon q-points): 3.2 min on 16 vCPUs (AMD EPYC).", "Together these used 8.2 vCPU-hours."]}}